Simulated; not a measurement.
{"formula": "ZrNbSi2", "space_group": "Pmc2_1", "property": "electric field gradients and quadrupole couplings", "method": {"name": "r²SCAN", "program": "dft", "known_error": "In our tests on 74 crystals, 83 quadrupole couplings of various elements lay typically 10% from the measured ones, and within 25% four times in five, though small ones can be far off."}, "notes": ["The gradients are for atoms at rest. Vzz is the tensor's principal value of largest size. A coupling is the size of eQVzz/h, for the isotope's tabulated quadrupole moment Q (Stone, IAEA, INDC(NDS)-0833, 2021). A site's number counts its element's sites in the structure's order."], "caution": "Some of these results are doubtful; see the notes after them.", "values": {"sites": {"Zr": {"Vzz_1e21_V_per_m2": -1.95, "asymmetry": 0.6, "isotope": "91Zr", "quadrupole_coupling_size_MHz": 8.3, "highest_NQR_line_MHz": 2.34}, "Nb": {"Vzz_1e21_V_per_m2": -3.6, "asymmetry": 0.46, "Vzz_axis": "at 83° to its shortest bond (to Si)", "isotope": "93Nb", "quadrupole_coupling_size_MHz": 27.8, "highest_NQR_line_MHz": 4.56}, "Si1": {"Vzz_1e21_V_per_m2": -1.19, "asymmetry": 0.79}, "Si2": {"Vzz_1e21_V_per_m2": -1.34, "asymmetry": 0.34}}}, "structure": {"cell": {"a": 3.764, "b": 5.171, "c": 6.759}, "sites": [["Zr", "2a", 0, 0.1223, 0], ["Nb", "2b", 0.5, 0.3716, 0.3518], ["Si", "2a", 0, 0.3899, 0.632], ["Si", "2b", 0.5, 0.1187, 0.7184]], "relaxed_in": "r²SCAN", "starting_structure": "a calculated one from the Alexandria database"}, "ground_state": {"method": "r²SCAN", "program": "dft", "energy_above_hull_meV_per_atom": 97, "magnetic_order": "none"}, "notes_on_the_results": {"notes": ["By Löwdin's projections, Nb's d orbitals hold 4.49 electrons, and dxy + dx²−y² − (dxz + dyz)/2 − dz² is −0.08, with z along the axis of Vzz. These counts move charge from anions to cations, so they compare only between sites with like neighbours, and to about 0.03 electron. A positive imbalance makes Vzz more positive, but uneven p orbitals, which aren't counted, often outweigh it.", "At Zr, Si1 and Si2, a coarser mesh of k-points may change the gradient by up to a quarter, or by 0.04 × 10²¹ V/m² where it is small."]}, "run_times": {"this_property": ["r²SCAN single point with electric field gradients, 2 runs (8 atoms): 11 s (1,386 k-points) and 18 s (2,970 k-points) on 16 vCPUs (AMD EPYC).", "r²SCAN single point (8 atoms, 660 k-points): 23 s on 4 vCPUs (AMD EPYC).", "Together these used 9.3 vCPU-minutes."]}}